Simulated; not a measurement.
{"formula": "Ca3SnSi2O9", "space_group": "P2_1/c", "property": "effective masses", "method": {"name": "r²SCAN without spin–orbit coupling or phonons, as the bare bands' conductivity masses, averaged over each edge's carriers at 300 K", "program": "The DFT code and BoltzTraP2 26.3.1", "known_error": "We have no test on bands as narrow as its holes', whose masses depend strongly on the functional, and whose real carriers often hop as small polarons, while in our tests the electrons' masses of 12 semiconductors were 8% off HSE06's."}, "notes": ["A carrier's mass is the harmonic mean over directions.", "The distance to the next band is the least at one k-point, among the states within 0.1 eV of the edge.", "Coordinates of k are in the reciprocal axes of the conventional cell.", "The remaining notes are on the crystal's structure and ground state.", "The gap in r²SCAN is typically 20 to 30% too narrow, by our tests."], "structure": {"cell": {"a": 7.339, "b": 10.062, "c": 10.42, "beta": 91.22}, "sites": [["Ca", "4e", 0.1187, 0.1645, 0.0831], ["Ca", "4e", 0.3636, 0.08, 0.3899], ["Ca", "4e", 0.3722, 0.6944, 0.4035], ["Sn", "4e", 0.1193, 0.5591, 0.1174], ["Si", "4e", 0.1678, 0.6247, 0.685], ["Si", "4e", 0.4004, 0.137, 0.8043], ["O", "4e", 0.0846, 0.0025, 0.2596], ["O", "4e", 0.0899, 0.1168, 0.5093], ["O", "4e", 0.103, 0.7312, 0.2379], ["O", "4e", 0.1458, 0.6058, 0.5333], ["O", "4e", 0.3025, 0.5006, 0.2618], ["O", "4e", 0.3393, 0.6097, 0.0173], ["O", "4e", 0.3539, 0.2322, 0.2199], ["O", "4e", 0.3803, 0.169, 0.9542], ["O", "4e", 0.3836, 0.6078, 0.7316]], "relaxed_in": "r²SCAN", "starting_structure": "a calculated one from the Materials Project"}, "values": {"electron_mass_mₑ": 0.56, "electron_masses_by_direction_mₑ": {"at 24° from the normal to the bc plane": 0.53, "along b": 0.54, "at 11° from [10−1]": 0.6}, "electron_density_of_states_mass_mₑ": 0.54, "effective_density_of_conduction_states_at_300_K_per_cm3": 1e+19, "conduction_bottom_at": "Γ", "distance_to_the_next_conduction_band_eV": 0.78, "hole_mass_mₑ": 12, "hole_masses_by_direction_mₑ": {"at 24° from the normal to the bc plane": 7.4, "along b": 12, "at 11° from [10−1]": 32}, "hole_density_of_states_mass_mₑ": 12, "effective_density_of_valence_states_at_300_K_per_cm3": 1e+21, "valence_top_at": "near k = (0.5, 0.22, 0)", "distance_to_the_next_valence_band_eV": 0.0}, "ground_state": {"method": "r²SCAN", "program": "dft", "energy_above_hull_meV_per_atom": 0, "magnetic_order": "none"}, "run_times": {"this_property": ["r²SCAN single point with band energies, 6 runs (60 atoms, 12 k-points): from 11 s (bands at 1 k-point) to 2.9 min (bands at 320 k-points) on 16 vCPUs (AMD EPYC), summing to 10 min.", "BoltzTraP2, band interpolation and Boltzmann transport (60 atoms, 14 bands, 419 irreducible k-points): 6 s on 4 vCPUs (AMD EPYC).", "Together these used 2.7 vCPU-hours."]}}